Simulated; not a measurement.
{"material": "amorphous Zr₄₈Ta₄₂Hf₁₀ oxide", "nominal_atomic_percent": {"Hf": 3.12, "O": 68.85, "Ta": 13.08, "Zr": 14.95}, "how_its_cells_were_made": "The learned potential PET-MAD-S 1.6 cooled 6 melts of about 100 atoms (starting temperature 4100 to 4500 K) at 90 to 99 K/ps, with its pressure corrected to DFT's, to 45% of their starting temperature, and then to 300 K in a few ps. VASP, in r²SCAN+rVV10 without spin, then relaxed each glass's atoms and volume at 0 K. Springs kept the hot anions from pairing. So fast a quench leaves more disorder than a real glass has, and the composition may really crystallise or unmix.", "cell": "Number 6 of 6. One cell's values scatter about the glass's.", "atoms_in_the_cell": {"Hf": 3, "O": 66, "Ta": 12, "Zr": 15}, "structure": {"method": "A learned potential's quench, last relaxed in r²SCAN+rVV10 by our DFT code.", "cubic_cell_side_angstrom": 10.514, "positions_angstrom": {"Hf": [[6.27, 10.05, 1.02], [3.12, 4.71, 3.06], [1.83, 3.07, 10.04]], "O": [[6.47, 1.1, 4.12], [3.65, 6.66, 2.48], [8.26, 2.36, 9.13], [0.2, 3.98, 0.33], [0.36, 4.05, 8.27], [0.99, 2.24, 6.02], [3.19, 4.03, 1.24], [9.7, 8.0, 1.36], [4.36, 3.29, 9.65], [4.59, 9.56, 4.76], [5.32, 5.02, 7.18], [7.33, 7.64, 0.56], [8.18, 7.77, 7.78], [2.25, 8.68, 2.07], [6.02, 4.24, 1.74], [6.08, 8.79, 2.73], [4.8, 6.18, 0.21], [6.7, 6.45, 2.81], [7.61, 10.07, 9.98], [4.86, 5.31, 4.32], [5.98, 7.41, 5.64], [2.27, 9.78, 10.17], [2.7, 0.78, 3.36], [8.42, 3.42, 3.4], [1.05, 7.35, 4.45], [8.53, 0.94, 6.2], [4.48, 8.99, 0.67], [2.54, 4.32, 5.0], [9.51, 10.05, 8.18], [1.44, 9.96, 4.88], [0.19, 1.64, 9.61], [6.51, 3.42, 5.45], [3.07, 7.21, 9.16], [10.08, 10.07, 0.05], [1.53, 6.78, 0.54], [9.92, 0.73, 3.87], [3.4, 7.82, 6.12], [5.44, 7.37, 8.18], [0.96, 2.8, 3.17], [8.48, 8.61, 4.72], [1.27, 6.3, 7.12], [7.05, 1.52, 1.15], [4.38, 2.93, 3.38], [8.44, 4.89, 0.94], [9.47, 2.02, 1.47], [5.75, 2.17, 7.62], [4.97, 0.85, 10.24], [8.27, 4.4, 7.49], [3.08, 3.98, 7.38], [9.71, 6.27, 9.44], [6.69, 9.64, 6.79], [1.17, 5.29, 2.66], [4.33, 10.16, 7.85], [7.84, 5.78, 5.32], [8.12, 10.03, 2.09], [10.41, 4.73, 5.42], [2.42, 1.55, 8.64], [9.41, 6.38, 3.25], [10.22, 8.29, 6.4], [3.98, 1.74, 5.73], [4.82, 0.65, 2.14], [2.64, 1.76, 0.82], [1.7, 9.8, 7.4], [2.32, 4.98, 9.5], [6.94, 5.34, 9.4], [0.53, 8.29, 9.09]], "Ta": [[1.08, 1.33, 4.34], [8.87, 1.07, 10.46], [6.74, 5.78, 0.73], [1.09, 6.46, 9.01], [5.02, 8.64, 6.89], [3.35, 7.48, 0.57], [0.95, 10.4, 9.02], [4.33, 1.38, 8.59], [4.6, 0.87, 4.19], [1.59, 8.53, 5.99], [1.25, 4.07, 6.53], [8.55, 9.54, 6.54]], "Zr": [[9.06, 4.33, 9.45], [4.41, 3.77, 5.8], [8.17, 1.34, 3.05], [4.22, 5.3, 8.86], [7.02, 6.17, 7.22], [10.11, 4.03, 2.26], [7.58, 2.53, 7.0], [5.02, 7.56, 3.89], [4.73, 2.66, 1.2], [9.03, 8.41, 9.76], [6.87, 4.64, 3.87], [9.74, 6.6, 5.24], [0.75, 7.27, 2.37], [8.12, 8.07, 2.73], [3.0, 10.44, 1.43]]}}, "density": {"method": "The volume that VASP's r²SCAN+rVV10 gave after the learned potential's quench.", "known_error": "It was 4% from the measured density (root mean square) in 45 oxide glasses and dense films.", "g_per_cm3": 7.33}, "thermal_conductivity": {"method": "Calculated by the harmonic theory of Allen and Feldman, in r²SCAN+rVV10 without spin, by our plane-wave PAW DFT code. That relaxed the cell's atoms again at its volume, to 0.003 eV/Å, and found its force constants by perturbation theory, at 500 eV and Γ. They were interpolated to 4×4×4 wavevectors, with the long-ranged forces of the Born charges. A mode's diffusivity sums its couplings to the others by the heat flux, and we gave that sum's delta function a Gaussian's standard deviation of 1.2 meV, which is four spacings of the lower half of the modes. The modes have Bose–Einstein statistics, and the structure is frozen at every temperature. Anharmonicity, the long free paths of sound waves, any electrons' heat and a film's interfaces are left out.", "known_error": "It usually reads low, and it failed its check on films. For about 55 bulk oxide glasses at room temperature, it gave a median 0.8 of the measured value, and 0.65 to 1.1 for eight in ten. About a quarter of those were measured as diffusivities, which we multiplied by our own heat capacities. For 19 oxide and nitride films the median was 0.8 too, but that range was 0.5 to 1.6, and it predicted the changes between one laboratory's films no better than assuming none. In–Zn and In–Ga–Zn oxides read 0.45 to 0.75, and no oxide of Hf or Zr could be checked. Other temperatures are nearly unchecked, and the cold values can be much lower still, as Si₃N₄'s was at 100 K.", "cautions": ["Some of these results are doubtful; see the notes after them."], "at_300_k_w_per_m_k": 0.944, "along_x_y_and_z_at_300_k_w_per_m_k": [0.926, 1.01, 0.898], "by_temperature_w_per_m_k": {"100 K": 0.459, "150 K": 0.644, "200 K": 0.779, "250 K": 0.875, "300 K": 0.944, "400 K": 1.03, "500 K": 1.08, "600 K": 1.11}, "notes_on_the_results": {"cautions": ["In this cell, some interpolated modes away from Γ are imaginary, and are left out.", "In this cell, halving or doubling the Gaussian changes the value at 100 K by 16%."]}}, "dielectric_response": {"method": "Perturbation theory in r²SCAN+rVV10 by our DFT code, on a shifted 2×2×2 mesh, with the ions' part from the harmonic modes at Γ. One soft mode can dominate that part in a cell.", "known_error": "These weren't themselves checked against measurements. In 356 oxide cells both constants were a median 2% above those of a method in VASP, whose static constant erred by about 25% against measured oxides. That one was 1.6 to 1.8 times too high for five of nine films with much La or Zr, and only 0.4 to 0.6 of the four highest measured constants, those of Nb₂O₅, SrTa₂O₆, LaLuO₃ and a bismuth borate.", "electronic_dielectric_constant": 4.86, "static_dielectric_constant": 27.7, "mean_born_charges_e": {"Hf": 5.31, "O": -2.6, "Ta": 6.3, "Zr": 5.35}}, "run_times": ["r²SCAN+rVV10 relaxation, perturbation theory with a field and Allen–Feldman sums in our DFT code (96 atoms): 496 s on 16 vCPUs (AMD EPYC)."]}